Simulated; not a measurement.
{"material": "amorphous SiO₂/largely crystalline HfO₂ with an oxide layer of 50% Po and 50% Zr", "family": "dipole layers between amorphous silica and largely crystalline hafnia", "design": {"dopant": "Zr", "codopant": "Po", "share": 50}, "added_cations_1e14_per_cm2": {"Po": 3.63, "Zr": 3.63}, "method": "Learned potentials made this structure. NEP89 quenched the two films, and PET-MAD relaxed them, and then, with every mass set to 25 u, melted the middle of the stack at 5000 K, held it at 3200 K for 4.5 ps, cooled it to 1400 K in 9 ps and then to 100 K, and relaxed it. r²SCAN at 500 eV (PAW, Γ point, dipole correction) then relaxed it for up to 12 steps, towards 0.12 eV/Å. Atoms tagged 0 stayed where the potentials put them, and those tagged 2 moved as one body. The undoped stacks' and crystalline oxides' values were calculated beforehand in the DFT code, with the same PAW files. A threshold shift is the vacuum step of a blank, which is the same stack with a layer of HfO₂, less this stack's.", "check_against_measurements": "This method missed its check: for six elements, differences between mean shifts were 0.32 V off, where 0.25 was allowed and predicting no change gives 0.44. That supports a large change's direction, and not its size. The other quantities are unchecked. No measured shift was compared for Po. No measured shift was compared for Zr.", "limits": "There is no silicon channel, gate metal or fixed charge, and the layer was put at the interface by hand. The potentials have no explicit long-range electrostatics. PET-MAD's energies favour large dipoles more than r²SCAN's do, so it probably exaggerates differences between layers. The slab's free faces can set its gap. The melt's height is fixed by an assumed volume for each oxide, which the added thickness mostly repeats.", "note": "This is one small glass. Its step scatters from glass to glass by 0.6 to 1.2 V, depending on the layer, so only the mean of many is a prediction. A state's shares are as the DFT code divides it among the atoms, and another division would give other shares.", "zero_of_the_shifts": "The blank only adds HfO₂ to HfO₂, which should shift nothing, yet its vacuum step lies 0.26 ± 0.05 V from that of the stack with no layer, for an unknown cause. So the zero of these shifts is unsure by about that much, and those from the blank were mostly more negative than the measured ones.", "threshold_shift_of_all_cells_V": {"mean": -0.656, "standard_error": 0.065, "cells": 125, "mean_from_the_stack_with_no_layer": -0.385}, "left_out_of_the_mean_because": "the gap was under 0.2 eV", "r2SCAN": {"vacuum_step_hafnia_less_silica_eV": 0.978, "slab_gap_eV": 0.18, "highest_filled_state_shares": {"Si": 0.0, "O": 0.95, "Hf": 0.04, "Zr": 0.0, "Po": 0.0}, "lowest_empty_state_shares": {"Si": 0.04, "O": 0.44, "Hf": 0.0, "Zr": 0.0, "Po": 0.52}, "threshold_shift_V": -2.672, "largest_force_left_eV_per_angstrom": 0.026, "dopants": {"Po": {"effective_coordination_number": 3.18, "oxygen_bond_angstrom": 2.053, "share_of_its_oxygens_on_Si": 0.38, "share_of_its_oxygens_on_Hf": 0.31}, "Zr": {"effective_coordination_number": 4.94, "oxygen_bond_angstrom": 2.061, "share_of_its_oxygens_on_Si": 0.32, "share_of_its_oxygens_on_Hf": 0.53}}, "Si_O_Si_bridges": 40, "oxygens_on_one_Si": 16, "O_O_bonds": 0}, "structure_from_the_learned_potentials": {"cell_angstrom": [10.5, 10.5, 30.0], "elements": "Si O O O O O Si O O O O O Si Si O Si O O O Si O O O Si O Si Si Si O O Si Si O Si Si Si O O O Si Si O Si O O Si O O O O O Si O Si O O O O Si O Si O Si O O O O O O O O O O O O O O O Hf Hf O O O O O Hf Hf Hf Hf O O O O O O O Hf O Hf Hf O Hf O Hf Hf O O O O O Hf O O O O O O Hf O O O Hf O O Hf Hf O Hf O O Hf O Hf Hf O Hf O O O O O O Hf Hf O Zr O Zr O O Po Po O O O O O O Po O O O O Po Zr Zr O O", "tags": "110111110011111110000100100001110110001000001000001010101010001011100111111222121221212111212211212222212221112112122112121111122212212211122211111111111111111111111111", "positions_angstrom": [[9.401, 2.92, 11.648], [5.53, 7.26, 15.003], [5.498, 1.942, 8.046], [10.441, 4.133, 11.712], [5.766, 0.574, 11.203], [3.357, 7.398, 10.34], [3.847, 6.023, 9.678], [4.038, 3.406, 18.904], [8.62, 5.064, 6.946], [3.021, 6.167, 8.252], [1.964, 9.102, 11.544], [1.328, 6.4, 11.522], [5.859, 9.421, 11.168], [7.364, 4.214, 16.442], [2.706, 9.346, 14.05], [9.827, 7.233, 13.797], [5.476, 6.08, 9.871], [2.45, 4.68, 6.043], [6.457, 4.384, 8.275], [3.416, 8.642, 6.507], [3.221, 0.674, 7.686], [8.201, 5.814, 9.555], [1.993, 8.897, 7.303], [6.089, 3.212, 7.224], [8.795, 10.413, 18.938], [8.752, 9.887, 7.568], [2.376, 6.126, 6.738], [6.188, 8.374, 8.058], [5.011, 3.895, 6.22], [3.65, 1.564, 10.104], [3.752, 4.343, 12.109], [4.425, 1.465, 11.508], [9.232, 0.253, 6.269], [1.824, 7.702, 10.732], [0.938, 5.153, 12.459], [0.744, 7.982, 7.83], [3.233, 3.182, 8.039], [9.786, 8.64, 7.741], [0.89, 7.821, 9.432], [7.53, 5.58, 8.062], [8.826, 3.444, 6.847], [0.48, 1.343, 7.886], [0.002, 1.269, 6.327], [3.533, 9.895, 5.477], [3.443, 4.71, 10.54], [3.462, 3.5, 6.439], [7.404, 2.807, 6.376], [4.726, 8.61, 7.44], [8.807, 0.345, 8.888], [3.287, 2.171, 5.533], [9.064, 3.144, 18.686], [3.953, 1.818, 8.588], [9.294, 1.916, 12.913], [2.821, 0.724, 6.08], [4.691, 5.378, 12.908], [9.991, 2.781, 5.92], [5.89, 10.018, 15.378], [9.069, 2.975, 8.389], [7.88, 7.032, 17.717], [6.768, 6.92, 7.64], [9.789, 1.638, 8.946], [0.836, 6.633, 6.9], [3.16, 9.575, 12.562], [7.237, 9.408, 7.394], [4.585, 8.93, 12.046], [10.041, 1.903, 10.506], [0.099, 5.813, 13.654], [3.229, 7.18, 5.826], [1.272, 0.677, 5.566], [9.971, 8.204, 12.42], [0.671, 2.877, 15.058], [6.087, 8.814, 9.668], [1.395, 6.638, 19.436], [0.941, 1.793, 20.696], [8.361, 3.411, 15.468], [10.122, 5.343, 24.474], [2.065, 5.348, 24.513], [7.633, 3.6, 22.705], [2.351, 1.873, 19.277], [0.917, 0.093, 24.094], [0.497, 0.339, 15.698], [10.159, 3.592, 22.517], [2.066, 8.842, 24.513], [9.167, 7.365, 18.606], [4.866, 5.354, 24.455], [10.176, 0.098, 20.439], [3.497, 8.847, 22.979], [10.154, 3.478, 20.284], [2.82, 5.331, 18.983], [6.242, 5.347, 20.443], [4.868, 1.854, 24.457], [2.886, 2.023, 17.116], [10.159, 7.094, 22.517], [4.908, 7.099, 22.496], [0.765, 0.526, 18.55], [5.787, 0.605, 18.192], [8.75, 5.35, 23.001], [6.476, 7.135, 18.469], [8.749, 1.85, 23.001], [0.917, 7.095, 24.096], [7.635, 7.102, 22.706], [6.158, 0.102, 24.089], [4.866, 8.852, 24.453], [5.011, 0.148, 20.357], [0.918, 3.594, 24.096], [2.379, 0.094, 22.695], [4.906, 3.598, 22.5], [4.617, 2.949, 12.078], [8.62, 0.985, 16.729], [6.303, 1.931, 20.222], [6.159, 3.601, 24.088], [3.752, 3.322, 15.034], [6.178, 9.074, 20.24], [7.306, 5.352, 24.518], [3.711, 1.901, 20.897], [2.381, 3.598, 22.698], [10.122, 8.85, 24.473], [10.054, 10.029, 17.332], [1.41, 3.817, 19.189], [2.068, 1.844, 24.513], [8.535, 10.178, 14.131], [6.159, 7.102, 24.085], [9.439, 5.337, 20.808], [0.936, 8.977, 20.342], [5.379, 7.236, 20.266], [4.354, 5.678, 14.968], [7.876, 8.257, 16.542], [3.498, 1.847, 22.981], [7.309, 1.854, 24.523], [7.631, 0.104, 22.707], [5.276, 3.679, 20.515], [7.306, 8.853, 24.519], [3.497, 5.349, 22.981], [7.767, 1.674, 18.739], [2.378, 7.097, 22.694], [8.749, 8.853, 23.0], [9.036, 8.844, 20.99], [3.399, 0.694, 12.479], [8.895, 1.808, 20.835], [4.906, 0.1, 22.5], [10.126, 1.844, 24.47], [10.157, 0.09, 22.514], [10.132, 7.234, 20.334], [4.598, 3.331, 16.936], [2.285, 4.306, 12.821], [1.907, 8.344, 15.604], [3.759, 5.117, 17.05], [9.411, 1.779, 15.084], [10.469, 8.049, 15.006], [7.142, 8.992, 12.111], [7.024, 5.443, 11.179], [9.023, 10.002, 12.214], [3.735, 8.79, 20.884], [6.642, 3.19, 17.564], [3.664, 5.22, 20.799], [8.019, 5.579, 16.982], [7.911, 3.539, 11.314], [2.648, 6.639, 15.095], [5.416, 9.336, 17.225], [3.371, 9.185, 16.917], [3.365, 0.065, 19.156], [5.94, 4.508, 15.67], [0.997, 8.558, 17.455], [2.308, 1.748, 15.172], [2.452, 8.681, 19.056], [7.064, 8.448, 14.698], [3.875, 7.183, 18.869], [8.238, 6.983, 13.874]]}, "structure_after_r2SCAN": {"cell_angstrom": [10.5, 10.5, 30.0], "elements": "Si O O O O O Si O O O O O Si Si O Si O O O Si O O O Si O Si Si Si O O Si Si O Si Si Si O O O Si Si O Si O O Si O O O O O Si O Si O O O O Si O Si O Si O O O O O O O O O O O O O O O Hf Hf O O O O O Hf Hf Hf Hf O O O O O O O Hf O Hf Hf O Hf O Hf Hf O O O O O Hf O O O O O O Hf O O O Hf O O Hf Hf O Hf O O Hf O Hf Hf O Hf O O O O O O Hf Hf O Zr O Zr O O Po Po O O O O O O Po O O O O Po Zr Zr O O", "tags": "110111110011111110000100100001110110001000001000001010101010001011100111111222121221212111212211212222212221112112122112121111122212212211122211111111111111111111111111", "positions_angstrom": [[9.264, 2.881, 11.657], [5.596, 6.991, 15.049], [5.498, 1.942, 8.046], [10.254, 4.136, 11.746], [5.761, 0.512, 11.203], [3.355, 7.307, 10.374], [3.844, 5.943, 9.7], [4.067, 3.212, 18.939], [8.62, 5.064, 6.946], [3.021, 6.167, 8.252], [1.981, 8.982, 11.598], [1.287, 6.257, 11.418], [5.869, 9.369, 11.156], [7.344, 3.988, 16.472], [2.788, 9.238, 14.094], [9.857, 7.164, 13.756], [5.486, 5.975, 9.966], [2.45, 4.68, 6.043], [6.457, 4.384, 8.275], [3.416, 8.642, 6.507], [3.221, 0.674, 7.686], [8.182, 5.837, 9.567], [1.993, 8.897, 7.303], [6.089, 3.212, 7.224], [8.846, 10.219, 18.956], [8.752, 9.887, 7.568], [2.376, 6.126, 6.738], [6.188, 8.374, 8.058], [5.011, 3.895, 6.22], [3.656, 1.515, 10.09], [3.714, 4.242, 12.094], [4.407, 1.379, 11.51], [9.232, 0.253, 6.269], [1.811, 7.614, 10.744], [0.893, 5.057, 12.424], [0.744, 7.982, 7.83], [3.233, 3.182, 8.039], [9.786, 8.64, 7.741], [0.906, 7.824, 9.427], [7.53, 5.58, 8.062], [8.826, 3.444, 6.847], [0.48, 1.343, 7.886], [0.002, 1.269, 6.327], [3.533, 9.895, 5.477], [3.434, 4.604, 10.505], [3.462, 3.5, 6.439], [7.404, 2.807, 6.376], [4.726, 8.61, 7.44], [8.807, 0.345, 8.888], [3.287, 2.171, 5.533], [9.094, 2.932, 18.747], [3.953, 1.818, 8.588], [9.138, 1.846, 12.88], [2.821, 0.724, 6.08], [4.627, 5.281, 12.903], [9.991, 2.781, 5.92], [5.965, 9.744, 15.496], [9.069, 2.975, 8.389], [7.898, 6.749, 17.822], [6.768, 6.92, 7.64], [9.789, 1.638, 8.946], [0.836, 6.633, 6.9], [3.193, 9.459, 12.598], [7.237, 9.408, 7.394], [4.624, 8.844, 12.048], [9.986, 1.919, 10.506], [0.18, 5.771, 13.655], [3.229, 7.18, 5.826], [1.272, 0.677, 5.566], [10.01, 8.121, 12.365], [0.623, 2.751, 15.048], [6.04, 8.764, 9.647], [1.432, 6.456, 19.492], [0.976, 1.569, 20.776], [8.31, 3.231, 15.428], [10.152, 5.117, 24.552], [2.095, 5.123, 24.591], [7.663, 3.375, 22.783], [2.376, 1.675, 19.366], [0.947, -0.133, 24.172], [0.578, 0.199, 15.687], [10.19, 3.367, 22.594], [2.096, 8.616, 24.591], [9.187, 7.027, 18.709], [4.897, 5.129, 24.533], [10.186, -0.127, 20.529], [3.528, 8.622, 23.057], [10.178, 3.258, 20.366], [2.829, 5.132, 19.058], [6.263, 5.127, 20.524], [4.898, 1.628, 24.535], [2.904, 1.836, 17.114], [10.189, 6.869, 22.595], [4.938, 6.874, 22.574], [0.828, 0.388, 18.589], [5.858, 0.364, 18.242], [8.78, 5.125, 23.079], [6.477, 6.89, 18.526], [8.78, 1.625, 23.079], [0.948, 6.87, 24.174], [7.665, 6.877, 22.784], [6.188, -0.123, 24.166], [4.897, 8.626, 24.531], [5.038, -0.055, 20.443], [0.949, 3.368, 24.174], [2.409, -0.131, 22.773], [4.937, 3.372, 22.578], [4.591, 2.857, 12.08], [8.679, 0.826, 16.728], [6.316, 1.725, 20.295], [6.19, 3.376, 24.166], [3.696, 3.254, 15.054], [6.164, 8.844, 20.249], [7.337, 5.126, 24.596], [3.744, 1.696, 20.953], [2.412, 3.372, 22.776], [10.152, 8.625, 24.551], [10.144, 9.935, 17.386], [1.439, 3.608, 19.276], [2.099, 1.618, 24.591], [8.52, 10.027, 14.113], [6.19, 6.876, 24.163], [9.486, 5.106, 20.885], [0.957, 8.785, 20.371], [5.378, 6.999, 20.368], [4.3, 5.476, 15.056], [7.922, 7.97, 16.642], [3.529, 1.621, 23.059], [7.34, 1.628, 24.601], [7.662, -0.122, 22.785], [5.285, 3.471, 20.602], [7.337, 8.628, 24.597], [3.528, 5.124, 23.059], [7.789, 1.474, 18.844], [2.409, 6.872, 22.772], [8.78, 8.627, 23.077], [9.064, 8.63, 21.042], [3.379, 0.58, 12.444], [8.911, 1.578, 20.885], [4.936, -0.125, 22.578], [10.157, 1.618, 24.547], [10.188, -0.135, 22.592], [10.161, 7.01, 20.431], [4.591, 3.142, 16.99], [2.207, 4.142, 12.717], [1.921, 8.238, 15.665], [3.756, 4.943, 17.091], [9.388, 1.624, 15.093], [10.461, 7.995, 14.966], [7.216, 8.906, 11.947], [7.069, 5.486, 11.235], [9.031, 9.886, 12.236], [3.738, 8.557, 20.935], [6.654, 2.951, 17.583], [3.683, 5.008, 20.856], [8.025, 5.331, 17.016], [7.773, 3.544, 11.264], [2.644, 6.525, 15.115], [5.453, 9.082, 17.369], [3.423, 8.935, 16.965], [3.424, -0.14, 19.196], [5.922, 4.302, 15.712], [0.982, 8.396, 17.473], [2.271, 1.648, 15.19], [2.496, 8.464, 19.146], [7.105, 8.203, 14.866], [3.911, 6.963, 18.928], [8.259, 6.868, 13.708]]}, "run_times": ["melt and quench of 2 cells with the learned potential PET-MAD, 64 runs (168 atoms): 2,238 to 5,325 s each on 4 vCPUs (AMD EPYC, Intel Xeon).", "r²SCAN relaxation, 127 runs (168 atoms): 553 to 5,381 s each on 16 vCPUs (AMD EPYC, Intel Xeon).", "HSE06 single point, 4 runs (168 atoms): 785 to 1,457 s each on 16 vCPUs (AMD EPYC, Intel Xeon)."]}